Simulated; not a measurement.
{"formula": "C9H8N4", "space_group": "P4_2/n", "property": "electric field gradients and quadrupole couplings", "method": {"name": "r²SCAN+rVV10", "program": "dft", "known_error": "In our tests on 74 crystals, 83 quadrupole couplings of various elements lay typically 10% from the measured ones, and within 25% four times in five, though small ones can be far off."}, "notes": ["The gradients are for atoms at rest. Vzz is the tensor's principal value of largest size. A coupling is the size of eQVzz/h, for the isotope's tabulated quadrupole moment Q (Stone, IAEA, INDC(NDS)-0833, 2021). A site's number counts its element's sites in the structure's order.", "Our tests had no ²H, and no ¹⁴N in a molecule. Where water or a CH₃, NH₃ or NH₄ group turns, a measured coupling is an average, and can be far smaller.", "The remaining notes are on the crystal's structure and ground state.", "In a crystal of molecules, the gap in r²SCAN+rVV10 was typically 35 to 45% narrower than by G₀W₀ in our tests."], "structure": {"origin_choice": 2, "cell": {"a": 8.236, "c": 6.561}, "sites": [["C", "2a", 0.25, 0.25, 0.25], ["C", "8g", 0.0343, 0.6973, 0.1255], ["C", "8g", 0.1356, 0.3532, 0.3822], ["H", "8g", 0.0556, 0.2752, 0.4722], ["H", "8g", 0.0609, 0.4311, 0.2855], ["N", "8g", 0.0457, 0.2243, 0.9831]], "relaxed_in": "r²SCAN+rVV10", "starting_structure": "a measured one from the Crystallography Open Database"}, "values": {"sites": {"C1": {"Vzz_1e21_V_per_m2": -0.023, "asymmetry": 0.0}, "C2": {"Vzz_1e21_V_per_m2": -7.43, "asymmetry": 0.05}, "C3": {"Vzz_1e21_V_per_m2": 4.08, "asymmetry": 0.41}, "H1": {"Vzz_1e21_V_per_m2": 2.6, "asymmetry": 0.07, "isotope": "2H", "quadrupole_coupling_size_MHz": 0.18, "highest_NQR_line_MHz": 0.138}, "H2": {"Vzz_1e21_V_per_m2": 2.57, "asymmetry": 0.07, "isotope": "2H", "quadrupole_coupling_size_MHz": 0.178, "highest_NQR_line_MHz": 0.136}, "N": {"Vzz_1e21_V_per_m2": 0.8, "asymmetry": 0.32, "Vzz_axis": "at 12° to its shortest bond (to C)", "isotope": "14N", "quadrupole_coupling_size_MHz": 0.394, "highest_NQR_line_MHz": 0.327}}}, "ground_state": {"method": "r²SCAN+rVV10", "program": "dft", "energy_above_hull_meV_per_atom": 484, "magnetic_order": "none"}, "notes_on_the_results": {"notes": ["By Löwdin's projections, N's p orbital along the axis of Vzz holds 1.23 electrons, and the two across it 1.32 each on average. These counts move charge from anions to cations, so they compare only between sites with like neighbours, and to about 0.03 electron. In our tests an imbalance of under 0.2 electron followed the gradient poorly."]}, "run_times": {"this_property": ["r²SCAN+rVV10 single point with electric field gradients (42 atoms, 96 k-points): 8 s on 16 vCPUs (AMD EPYC).", "r²SCAN+rVV10 single point (42 atoms, 96 k-points): 13 s on 16 vCPUs (AMD EPYC).", "Together these used 5.6 vCPU-minutes."]}}